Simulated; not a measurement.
{"material": "Cr(110) on C-ended Ti₃AlC(111) (antiperovskite structure)", "family": "metal films on conducting carbides and nitrides", "design": {"metal": "Cr(110)", "substrate": "Ti3AlC(111):C"}, "interface": "Cr(110) on C-ended Ti₃AlC(111) (antiperovskite structure)", "metal_structure": "bcc", "model": "A clean film on a clean face, at 0 K. It is strained to a common cell with at least six of its atoms to a layer, and never to a smaller one or a multiple of that, even where the two lattices match, so it usually meets the face at many different sites. The work of adhesion is the work to part them, or twice the metal's surface energy if that is less. The contact angle follows from it by the Young–Dupré equation.", "method": "r²SCAN+rVV10 with PAW at 450 eV, in our DFT code. The learned potential PET-MAD searched for the face's reconstruction and the film's placing, and DFT relaxed the lowest that it found, with the ceramic's lower half held and the film's outer layers rigid. There is no dipole correction. Each material's crystal and surface energy, and an insulator's band edges, were calculated once beforehand, and aren't among this design's timed runs.", "check_against_measurements": {"summary": "The work of adhesion was compared with published wetting, mostly read at second hand (Samsonov 1980, Xiao 1996, Nicholas 1998, Frage 2002, and others). Nearly all is of liquid drops, whose works were divided by 0.78, the median ratio of the liquids' measured tensions to the calculated surface energies. Only six pairs on these crystals were scored, too few for a verdict. Changes between Ag, Cu, Co and Ni on TiN were 0.89 J/m² off, against 1.68 for predicting none. The one change of substrate was 2.7 J/m² off, against a single doubtful angle for Co on ZrN, so the least change is supported only for a change of metal. On TiN and TiC, Ag, Cu, Co and Sn came out 0.5 to 1.2 J/m² too high. Pairs that reacted in the laboratory or were disputed were left out, though some are allowed here, such as Co on TiC. The angle was not scored, and the height is unchecked. Those six are all on the rock salt structure. Two that were found later, Cu on Mo₂C and Ag on Ti₂SnC, were missed by 0.1 and 0.2 J/m². The second was calculated to wet fully, so its value is just twice silver's surface energy. The other structures are unchecked, as are films of Sb, Bi and compounds.", "properties": {"work of adhesion": {"bar": "missed, with an error in a change of 1.30 J/m² where at most 0.45 was allowed, on 4 independent changes where 8 were needed", "least_change_taken_as_resolved": "1.5 J/m²"}}}, "warnings": ["This face's ending names its highest atoms, or an ionic crystal's highest cation, which needn't make up its whole outer plane.", "This method makes chromium far too magnetic, with 2.4 to 2.8 μB inside test films and a lattice constant of 2.945 Å in our DFT code, and 2.7 μB and 2.950 Å for the crystal in VASP, against a measured 0.62 μB and 2.884 Å (as quoted by Harris-Lee et al. 2021, arXiv:2103.02532). Held nonmagnetic, in cells of other strains, its surface energy was a quarter higher, and its work to part about 0.1 J/m² higher on three oxides and 1.0 higher on one nitride. So its values needn't be real chromium's.", "The pair was screened for reactions by a potential with no spin, which can miss this metal's."], "caution": "Some of these results are doubtful; see the notes after them.", "work_of_adhesion_J_per_m2": 4.77, "work_to_part_J_per_m2": 4.77, "work_to_part_before_sides_relax_J_per_m2": 5.48, "work_to_part_by_PET_MAD_J_per_m2": 5.47, "given_back_as_sides_relax_J_per_m2": {"film": 0.16, "ceramic": 0.56}, "contact_angle_degrees": 59, "metal_surface_energy_J_per_m2": 3.13, "ceramic_surface_energy_mean_of_both_faces_J_per_m2": 2.89, "first_layer_above_highest_ceramic_atom_angstrom": 1.18, "first_layer_to_nearest_ceramic_atom": {"Cr–Ti": {"least_angstrom": 2.64, "mean_angstrom": 2.79, "film_atoms": 20, "film_atoms_near_the_least": 20, "near_means_within_angstrom": 0.35}, "Cr–Al": {"least_angstrom": 2.62, "mean_angstrom": 3.18, "film_atoms": 20, "film_atoms_near_the_least": 8, "near_means_within_angstrom": 0.35}, "Cr–C": {"least_angstrom": 1.9, "mean_angstrom": 2.46, "film_atoms": 20, "film_atoms_near_the_least": 10, "near_means_within_angstrom": 0.35}}, "in_the_top_angstrom_of_a_cell_of_the_bare_face": "1 C and 3 Ti", "area_angstrom2": 119.9, "film_principal_strains": [-0.0011, -0.0213], "angle_as_laid_between_film_shortest_in_plane_bond_and_face_shortest_repeat_degrees": 5.8, "k_mesh": [4, 2, 1], "crystals": ["Ti₃AlC is indexed in Pm-3m, with a = 4.160 Å, as DFT relaxed it. It started from the Materials Project's entry mp-3271, which PET-MAD relaxed first."], "structure_relaxed_by_PET_MAD": {"cell_angstrom": [[5.884, 0.0, 0.0], [-0.0, 20.382, 0.0], [0.0, 0.0, 26.663]], "elements": ["Ti", "Ti", "Ti", "Ti", "Ti", "Ti", "Ti", "Ti", "Ti", "Ti", "Ti", "Ti", "Al", "Al", "Al", "Al", "C", "C", "C", "C", "Ti", "Ti", "Ti", "Ti", "Ti", "Ti", "Ti", "Ti", "Ti", "Ti", "Ti", "Ti", "Al", "Al", "Al", "Al", "C", "C", "C", "C", "Ti", "Ti", "Ti", "Ti", "Ti", "Ti", "Ti", "Ti", "Ti", "Ti", "Ti", "Ti", "Al", "Al", "Al", "Al", "C", "C", "C", "C", "Ti", "Ti", "Ti", "Ti", "Ti", "Ti", "Ti", "Ti", "Ti", "Ti", "Ti", "Ti", "Al", "Al", "Al", "Al", "C", "C", "C", "C", "Cr", "Cr", "Cr", "Cr", "Cr", "Cr", "Cr", "Cr", "Cr", "Cr", "Cr", "Cr", "Cr", "Cr", "Cr", "Cr", "Cr", "Cr", "Cr", "Cr", "Cr", "Cr", "Cr", "Cr", "Cr", "Cr", "Cr", "Cr", "Cr", "Cr", "Cr", "Cr", "Cr", "Cr", "Cr", "Cr", "Cr", "Cr", "Cr", "Cr", "Cr", "Cr", "Cr", "Cr", "Cr", "Cr", "Cr", "Cr", "Cr", "Cr", "Cr", "Cr", "Cr", "Cr", "Cr", "Cr", "Cr", "Cr", "Cr", "Cr", "Cr", "Cr", "Cr", "Cr", "Cr", "Cr", "Cr", "Cr", "Cr", "Cr", "Cr", "Cr", "Cr", "Cr", "Cr", "Cr", "Cr", "Cr", "Cr", "Cr"], "positions_angstrom": [[1.485, 14.445, 5.651], [4.427, 19.54, 5.651], [1.485, 4.254, 5.651], [4.427, 9.35, 5.651], [5.882, 11.871, 5.652], [2.94, 16.966, 5.652], [5.882, 1.68, 5.652], [2.94, 6.775, 5.652], [4.396, 14.445, 5.651], [1.454, 19.54, 5.651], [4.396, 4.254, 5.651], [1.454, 9.35, 5.651], [2.941, 11.889, 5.5], [5.883, 16.984, 5.5], [2.941, 1.698, 5.5], [5.883, 6.793, 5.5], [5.883, 13.588, 6.771], [2.941, 18.683, 6.771], [5.883, 3.397, 6.771], [2.941, 8.492, 6.771], [4.416, 12.74, 7.993], [1.474, 17.835, 7.993], [4.416, 2.549, 7.993], [1.474, 7.644, 7.993], [2.942, 10.188, 7.992], [0.0, 15.284, 7.992], [2.942, 20.379, 7.992], [0.0, 5.093, 7.992], [1.469, 12.74, 7.992], [4.411, 17.835, 7.992], [1.469, 2.549, 7.992], [4.411, 7.644, 7.992], [-0.0, 10.19, 7.977], [2.942, 15.285, 7.977], [-0.0, 20.381, 7.977], [2.942, 5.095, 7.977], [2.942, 11.889, 9.193], [-0.0, 16.985, 9.193], [2.942, 1.698, 9.193], [-0.0, 6.794, 9.193], [1.355, 11.044, 10.327], [4.369, 16.129, 10.45], [1.614, 0.782, 10.408], [4.471, 5.936, 10.378], [2.84, 13.57, 10.431], [0.058, 18.642, 10.423], [3.048, 3.38, 10.43], [-0.052, 8.454, 10.42], [4.274, 10.977, 10.403], [1.414, 16.128, 10.373], [4.531, 0.856, 10.323], [1.515, 5.942, 10.448], [-0.104, 13.593, 10.379], [2.985, 18.664, 10.403], [0.106, 3.403, 10.378], [2.901, 8.475, 10.402], [5.732, 10.165, 11.56], [2.764, 15.288, 11.617], [6.031, -0.025, 11.559], [3.116, 5.098, 11.618], [1.184, 14.488, 12.857], [4.504, 19.643, 12.689], [1.78, 4.298, 12.924], [4.349, 9.367, 12.999], [5.66, 11.882, 12.678], [2.681, 16.976, 12.86], [6.11, 1.693, 12.675], [3.199, 6.785, 12.863], [4.1, 14.49, 12.925], [1.532, 19.559, 12.998], [4.696, 4.299, 12.856], [1.376, 9.448, 12.686], [2.71, 11.955, 12.833], [5.644, 16.98, 12.873], [3.173, 1.767, 12.833], [6.119, 6.789, 12.875], [5.526, 13.407, 13.956], [3.374, 18.655, 14.046], [6.237, 3.215, 13.955], [2.509, 8.467, 14.046], [6.894, 32.883, 15.038], [6.579, 28.848, 15.094], [6.374, 24.951, 15.228], [6.403, 20.626, 15.155], [6.78, 37.013, 15.138], [9.892, 32.889, 15.035], [9.659, 28.801, 15.401], [9.305, 24.801, 15.1], [9.369, 20.583, 15.03], [9.714, 37.07, 15.099], [8.346, 34.992, 15.101], [8.277, 30.774, 15.03], [7.933, 26.878, 15.099], [7.754, 22.697, 15.036], [7.989, 18.611, 15.399], [5.39, 35.141, 15.23], [5.361, 30.818, 15.155], [4.982, 26.823, 15.139], [4.87, 22.69, 15.035], [5.184, 18.656, 15.094], [6.745, 34.948, 17.099], [6.704, 30.892, 17.083], [6.576, 26.846, 17.132], [6.509, 22.736, 17.079], [6.555, 18.656, 17.188], [9.65, 34.959, 17.082], [9.632, 30.917, 17.105], [9.503, 26.775, 17.149], [9.437, 22.722, 17.078], [9.538, 18.665, 17.181], [8.21, 32.913, 17.079], [8.109, 28.856, 17.182], [7.996, 24.768, 17.083], [8.015, 20.726, 17.105], [8.143, 36.967, 17.149], [5.253, 32.926, 17.079], [5.21, 28.848, 17.187], [5.018, 24.757, 17.098], [5.06, 20.7, 17.083], [5.188, 37.038, 17.132], [6.617, 32.927, 19.081], [6.617, 28.85, 19.081], [6.617, 24.774, 19.081], [6.617, 20.698, 19.081], [6.617, 37.003, 19.081], [9.559, 32.927, 19.081], [9.559, 28.85, 19.081], [9.559, 24.774, 19.081], [9.559, 20.698, 19.081], [9.558, 37.003, 19.081], [8.088, 34.965, 19.081], [8.088, 30.889, 19.081], [8.088, 26.812, 19.081], [8.088, 22.736, 19.081], [8.088, 18.66, 19.081], [5.146, 34.965, 19.081], [5.146, 30.889, 19.081], [5.146, 26.812, 19.081], [5.146, 22.736, 19.081], [5.146, 18.66, 19.081], [6.617, 34.965, 21.163], [6.617, 30.889, 21.163], [6.617, 26.812, 21.163], [6.617, 22.736, 21.163], [6.617, 18.66, 21.163], [9.559, 34.965, 21.163], [9.559, 30.889, 21.163], [9.559, 26.812, 21.163], [9.559, 22.736, 21.163], [9.559, 18.66, 21.163], [8.088, 32.927, 21.163], [8.088, 28.85, 21.163], [8.088, 24.774, 21.163], [8.088, 20.698, 21.163], [8.088, 37.003, 21.163], [5.146, 32.927, 21.163], [5.146, 28.85, 21.163], [5.146, 24.774, 21.163], [5.146, 20.698, 21.163], [5.146, 37.003, 21.163]]}, "structure_relaxed_by_DFT": {"cell_angstrom": [[5.884, 0.0, 0.0], [-0.0, 20.382, 0.0], [0.0, 0.0, 26.663]], "elements": ["Ti", "Ti", "Ti", "Ti", "Ti", "Ti", "Ti", "Ti", "Ti", "Ti", "Ti", "Ti", "Al", "Al", "Al", "Al", "C", "C", "C", "C", "Ti", "Ti", "Ti", "Ti", "Ti", "Ti", "Ti", "Ti", "Ti", "Ti", "Ti", "Ti", "Al", "Al", "Al", "Al", "C", "C", "C", "C", "Ti", "Ti", "Ti", "Ti", "Ti", "Ti", "Ti", "Ti", "Ti", "Ti", "Ti", "Ti", "Al", "Al", "Al", "Al", "C", "C", "C", "C", "Ti", "Ti", "Ti", "Ti", "Ti", "Ti", "Ti", "Ti", "Ti", "Ti", "Ti", "Ti", "Al", "Al", "Al", "Al", "C", "C", "C", "C", "Cr", "Cr", "Cr", "Cr", "Cr", "Cr", "Cr", "Cr", "Cr", "Cr", "Cr", "Cr", "Cr", "Cr", "Cr", "Cr", "Cr", "Cr", "Cr", "Cr", "Cr", "Cr", "Cr", "Cr", "Cr", "Cr", "Cr", "Cr", "Cr", "Cr", "Cr", "Cr", "Cr", "Cr", "Cr", "Cr", "Cr", "Cr", "Cr", "Cr", "Cr", "Cr", "Cr", "Cr", "Cr", "Cr", "Cr", "Cr", "Cr", "Cr", "Cr", "Cr", "Cr", "Cr", "Cr", "Cr", "Cr", "Cr", "Cr", "Cr", "Cr", "Cr", "Cr", "Cr", "Cr", "Cr", "Cr", "Cr", "Cr", "Cr", "Cr", "Cr", "Cr", "Cr", "Cr", "Cr", "Cr", "Cr", "Cr", "Cr"], "positions_angstrom": [[1.485, 14.445, 5.651], [4.427, 19.54, 5.651], [1.485, 4.254, 5.651], [4.427, 9.35, 5.651], [5.882, 11.871, 5.652], [2.94, 16.966, 5.652], [5.882, 1.68, 5.652], [2.94, 6.775, 5.652], [4.396, 14.445, 5.651], [1.454, 19.54, 5.651], [4.396, 4.254, 5.651], [1.454, 9.35, 5.651], [2.941, 11.889, 5.5], [5.883, 16.984, 5.5], [2.941, 1.698, 5.5], [5.883, 6.793, 5.5], [5.883, 13.588, 6.771], [2.941, 18.683, 6.771], [5.883, 3.397, 6.771], [2.941, 8.492, 6.771], [4.416, 12.74, 7.993], [1.474, 17.835, 7.993], [4.416, 2.549, 7.993], [1.474, 7.644, 7.993], [2.942, 10.188, 7.992], [0.0, 15.284, 7.992], [2.942, 20.379, 7.992], [0.0, 5.093, 7.992], [1.469, 12.74, 7.992], [4.411, 17.835, 7.992], [1.469, 2.549, 7.992], [4.411, 7.644, 7.992], [0.0, 10.19, 7.977], [2.942, 15.285, 7.977], [0.0, 20.381, 7.977], [2.942, 5.095, 7.977], [2.942, 11.889, 9.193], [0.0, 16.985, 9.193], [2.942, 1.698, 9.193], [0.0, 6.794, 9.193], [1.327, 11.055, 10.326], [4.375, 16.125, 10.461], [1.641, 0.783, 10.445], [4.459, 5.921, 10.363], [2.838, 13.577, 10.437], [0.078, 18.654, 10.408], [3.046, 3.386, 10.436], [-0.078, 8.464, 10.408], [4.242, 10.973, 10.445], [1.425, 16.112, 10.362], [4.557, 0.865, 10.327], [1.508, 5.934, 10.462], [-0.104, 13.588, 10.382], [2.986, 18.656, 10.38], [0.104, 3.397, 10.382], [2.898, 8.465, 10.38], [5.716, 10.159, 11.587], [2.763, 15.293, 11.633], [6.052, -0.032, 11.587], [3.122, 5.101, 11.634], [1.157, 14.495, 12.842], [4.456, 19.614, 12.618], [1.812, 4.29, 12.942], [4.346, 9.332, 12.987], [5.638, 11.865, 12.728], [2.649, 17.008, 12.849], [6.13, 1.674, 12.728], [3.233, 6.817, 12.849], [4.072, 14.48, 12.941], [1.537, 19.524, 12.989], [4.727, 4.304, 12.842], [1.429, 9.423, 12.617], [2.689, 11.935, 12.797], [5.662, 16.986, 12.85], [3.195, 1.744, 12.797], [6.106, 6.794, 12.85], [5.515, 13.431, 13.95], [3.408, 18.653, 14.053], [6.252, 3.241, 13.95], [2.475, 8.461, 14.053], [6.843, 32.966, 15.175], [6.602, 28.847, 15.221], [6.416, 24.971, 15.331], [6.469, 20.66, 15.238], [6.749, 37.051, 15.217], [9.834, 32.951, 15.134], [9.633, 28.83, 15.456], [9.348, 24.86, 15.211], [9.405, 20.637, 15.106], [9.676, 37.074, 15.213], [8.302, 35.052, 15.211], [8.246, 30.828, 15.106], [7.974, 26.883, 15.213], [7.817, 22.759, 15.134], [8.018, 18.639, 15.457], [5.351, 35.162, 15.33], [5.297, 30.851, 15.238], [5.018, 26.86, 15.217], [4.924, 22.774, 15.175], [5.165, 18.656, 15.221], [6.714, 34.997, 17.333], [6.698, 30.927, 17.302], [6.577, 26.868, 17.358], [6.523, 22.776, 17.314], [6.581, 18.69, 17.393], [9.648, 35.002, 17.316], [9.63, 30.935, 17.325], [9.518, 26.83, 17.365], [9.457, 22.766, 17.286], [9.547, 18.697, 17.379], [8.194, 32.957, 17.286], [8.103, 28.888, 17.378], [8.002, 24.811, 17.316], [8.021, 20.744, 17.326], [8.133, 37.021, 17.365], [5.244, 32.967, 17.314], [5.186, 28.881, 17.393], [5.053, 24.806, 17.333], [5.068, 20.737, 17.302], [5.19, 37.059, 17.358], [6.619, 32.963, 19.434], [6.619, 28.887, 19.434], [6.619, 24.811, 19.434], [6.619, 20.734, 19.434], [6.619, 37.04, 19.434], [9.561, 32.963, 19.434], [9.561, 28.887, 19.434], [9.561, 24.811, 19.434], [9.561, 20.734, 19.434], [9.561, 37.04, 19.434], [8.09, 35.002, 19.434], [8.09, 30.925, 19.434], [8.09, 26.849, 19.434], [8.09, 22.773, 19.434], [8.09, 18.696, 19.434], [5.148, 35.002, 19.434], [5.148, 30.925, 19.434], [5.148, 26.849, 19.434], [5.148, 22.773, 19.434], [5.148, 18.696, 19.434], [6.619, 35.002, 21.516], [6.619, 30.925, 21.516], [6.619, 26.849, 21.516], [6.619, 22.773, 21.516], [6.619, 18.696, 21.516], [9.561, 35.002, 21.516], [9.561, 30.925, 21.516], [9.561, 26.849, 21.516], [9.561, 22.773, 21.516], [9.561, 18.696, 21.516], [8.09, 32.963, 21.517], [8.09, 28.887, 21.517], [8.09, 24.811, 21.517], [8.09, 20.734, 21.517], [8.09, 37.04, 21.517], [5.148, 32.963, 21.517], [5.148, 28.887, 21.517], [5.148, 24.811, 21.517], [5.148, 20.734, 21.517], [5.148, 37.04, 21.517]]}, "notes_on_the_results": {"warnings": ["Some of the ceramic's atoms have moments in the joined cell, so its bare slab was relaxed with spin too, from those moments. That lowered it by 0.26 J/m², with moments that ended at up to 0.53 μB. The work to part allows for this, though only roughly, since the two cells' moments needn't be arranged alike. The ceramic's surface energy doesn't.", "The ceramic's top, from which the height is taken, is at its highest C, and 0.27 Å above the bare face's. Of the atoms in its outer 1 Å, 4 of 4 C have risen by 0.17 to 0.27 Å, 2 of 12 Ti have risen by 0.12 Å, 2 of 4 Al have risen by 0.13 Å and 4 of 12 Ti have sunk by 0.14 to 0.25 Å. The rest have kept their heights within 0.1 Å."]}, "run_times": ["search of a film's placings with PET-MAD (160 atoms): 205 s on 16 vCPUs (AMD EPYC).", "r²SCAN+rVV10 relaxation of a slab in our DFT code, 2 runs (160 atoms): 1,681 to 3,927 s each on 60 vCPUs (AMD EPYC, Intel Xeon).", "r²SCAN+rVV10 relaxation of a slab in our DFT code, 7 runs (80 atoms): 104 to 3,673 s each on 16 vCPUs (AMD EPYC, Intel Xeon)."]}